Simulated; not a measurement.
{"formula": "Ca2Zn3Ge", "space_group": "Pmc2_1", "property": "electric field gradients and quadrupole couplings", "method": {"name": "r²SCAN", "program": "dft", "known_error": "In our tests on 74 crystals, 83 quadrupole couplings of various elements lay typically 10% from the measured ones, and within 25% four times in five, though small ones can be far off."}, "notes": ["The gradients are for atoms at rest. Vzz is the tensor's principal value of largest size. A coupling is the size of eQVzz/h, for the isotope's tabulated quadrupole moment Q (Stone, IAEA, INDC(NDS)-0833, 2021). A site's number counts its element's sites in the structure's order."], "caution": "Some of these results are doubtful; see the notes after them.", "values": {"sites": {"Ca1": {"Vzz_1e21_V_per_m2": 0.82, "asymmetry": 0.04, "isotope": "43Ca", "quadrupole_coupling_size_MHz": 0.807, "highest_NQR_line_MHz": 0.173}, "Ca2": {"Vzz_1e21_V_per_m2": 1.14, "asymmetry": 0.55, "isotope": "43Ca", "quadrupole_coupling_size_MHz": 1.13, "highest_NQR_line_MHz": 0.234}, "Zn1": {"Vzz_1e21_V_per_m2": 4.91, "asymmetry": 0.49, "Vzz_axis": "along c (towards a neighbouring Zn)", "isotope": "67Zn", "quadrupole_coupling_size_MHz": 14.5, "highest_NQR_line_MHz": 4.17}, "Zn2": {"Vzz_1e21_V_per_m2": 6.08, "asymmetry": 0.36, "Vzz_axis": "along c", "isotope": "67Zn", "quadrupole_coupling_size_MHz": 17.9, "highest_NQR_line_MHz": 5.25}, "Zn3": {"Vzz_1e21_V_per_m2": 3.0, "asymmetry": 0.16, "Vzz_axis": "at 83° to its shortest bond (to Zn)", "isotope": "67Zn", "quadrupole_coupling_size_MHz": 8.84, "highest_NQR_line_MHz": 2.64}, "Ge": {"Vzz_1e21_V_per_m2": 4.2, "asymmetry": 0.44, "isotope": "73Ge", "quadrupole_coupling_size_MHz": 19.9, "highest_NQR_line_MHz": 3.26}}}, "structure": {"cell": {"a": 4.383, "b": 7.754, "c": 7.221}, "sites": [["Ca", "2a", 0, 0.0451, 0], ["Ca", "2b", 0.5, 0.4561, 0.0031], ["Zn", "2a", 0, 0.336, 0.3073], ["Zn", "2a", 0, 0.343, 0.7063], ["Zn", "2b", 0.5, 0.1728, 0.683], ["Ge", "2b", 0.5, 0.1573, 0.3023]], "relaxed_in": "r²SCAN", "starting_structure": "a calculated one, made by putting other elements into a structure from the Materials Project or the Crystallography Open Database and relaxing it with the learned potential PET-OMat"}, "ground_state": {"method": "r²SCAN", "program": "dft", "energy_above_hull_meV_per_atom": 15, "magnetic_order": "none"}, "notes_on_the_results": {"notes": ["At Ca1, Ca2 and Ge, a coarser mesh of k-points may change the gradient by up to a quarter, or by 0.04 × 10²¹ V/m² where it is small."]}, "run_times": {"this_property": ["r²SCAN single point with electric field gradients, 2 runs (12 atoms): 21 s (360 k-points) and 28 s (792 k-points) on 16 vCPUs (AMD EPYC)."]}}